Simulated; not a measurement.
{"formula": "LaMoN3", "space_group": "R3c", "property": "band gap's change with temperature", "method": {"name": "the non-adiabatic theory of Allen, Heine and Cardona, with r²SCAN's electrons and harmonic phonons from displaced atoms in a supercell, and a learned potential's thermal expansion", "program": "VASP 6.6.1, with our DFT code for the Born charges, the electronic permittivity and the expansion's effect on the gap; UPET 0.3.1 for the learned potentials; phonopy 4.13.0 to test the phonons; and our own scripts for the force constants, the longest polar waves, Fröhlich's estimate and the expansion", "known_error": "In our tests on tetrahedral group IV, III–V and II–VI semiconductors, 12 slopes near 300 K were typically 12% off measurement, mostly too gentle, and 15 zero-point shifts 40% off (most against the values in Miglio et al., arXiv:2011.12765), mostly too large in size, but other crystals may err far more: in LiH the method missed nearly all of the gap's measured fall from 0 to 300 K."}, "notes": ["The thermal expansion is by the quasi-harmonic approximation to first order, in the learned potential PET-MAD, on a structure that the potential relaxed and DFT didn't. Its strains are put on the cell that is given, and DFT gives their effect on the gap.", "Such potentials' expansions are typically 10 to 20% off measurement, and sometimes far more, and they often err on which axis expands more.", "The phonons were calculated in one supercell, of 90 atoms and with one wave vector for its electrons, and interpolated to a mesh of 16×16×16, with a correction for longer polar waves.", "A broadening of the levels by 20 meV leaves the polar phonons' part of the slope unsure by about 20%, and usually too steep.", "The interpolation has the atoms' dipoles but not their quadrupoles, which overstates the piezoelectric coupling to sound, and can steepen the gap's fall by a few hundredths of a meV/K.", "r²SCAN puts the empty f bands of La too low, so its conduction edge may have more f character than the real one, and shift differently.", "Each shift, and each change of the cell, is from the static crystal, whose atoms are at rest. A band edge's shift is positive upward in energy. The edges' wave vectors are the ground state's, and a real or warm crystal may order its valleys otherwise. Excitons, spin–orbit coupling and the phonons' anharmonicity are left out.", "Fröhlich's binding, αħω, is what the field of the polar phonons alone would give a carrier at its band edge, and is only for comparison. Its mass is the square of the mean of √m over directions and over the edge's bands, a polar phonon's energy from the edge.", "A band edge's k is in the reciprocal vectors of the cell that is given.", "The remaining notes are on the crystal's structure and ground state.", "The gap in r²SCAN is typically 20 to 30% too narrow, by our tests."], "caution": "Some of these results are doubtful; see the notes after them.", "values": {"slope_at_300_K_meV_per_K": null, "zero_point_shift_meV": null, "shift_at_300_K_meV": null}, "structure": {"cell": {"a": 5.694, "c": 14.031}, "sites": [["La", "6a", 0, 0, 0], ["Mo", "6a", 0, 0, 0.247], ["N", "18b", 0.1147, 0.335, 0.3561]], "relaxed_in": "r²SCAN", "starting_structure": "a calculated one from the Materials Project"}, "ground_state": {"method": "r²SCAN", "program": "our DFT code", "energy_above_hull_meV_per_atom": 0, "band_gap_eV": 1.43, "magnetic_order": "none"}, "notes_on_the_results": {"notes": ["No value is given.", "In r²SCAN a phonon branch is imaginary or nearly so between the wave vectors that were calculated.", "Either the crystal is close to a distortion or the interpolation fails, and harmonic averages can't be trusted.", "The run's numbers follow all the same, and may be far off.", "At a fixed lattice, zero-point motion moves the valence edge (at the zone-boundary point k = (0, 0.5, 1)) by +82 meV and the conduction edge (at a point near k = (0.42, 0.03, 0.56)) by −175, and so the gap by −258.", "At 300 K these are +89, −229 and −318 meV.", "For comparison, the long-range field of polar phonons alone would bind a hole by 78 meV (α = 1.2, with ⟨√m⟩² = 1.3 electron masses), and an electron by 71 meV (α = 1, with ⟨√m⟩² = 1.1 electron masses).", "That is Fröhlich's αħω, with ε∞ = 11.8, ε₀ = 67.6 and a mean polar phonon of 67 meV.", "The phonons' mean energy is 44 meV.", "The atoms' root mean square displacements along one axis at 0 and 300 K are, in pm: N 5.9 and 9.3; Mo 3.2 and 6.9; La 3.5 and 8.5.", "The expansion changes the volume by +0.42% at 0 K and +0.77% at 300 K, by which temperature it has changed a by +0.28% and c by +0.21%.", "That would move the gap by +3 meV at 0 K and +7 meV at 300 K, with a slope of +0.020 meV/K.", "A second learned potential, PET-OMat, gives its own expansion, likewise of a structure that it relaxed, which moves the gap by +4 meV at 0 K and +12 meV at 300 K, with a slope of +0.036 meV/K.", "In all, the gap lies −254 meV from the static crystal's at 0 K, and −311 meV at 300 K.", "Near 300 K it changes by −0.336 meV/K: −0.356 by vibrations and +0.020 by expansion.", "With the static gap of 1.43 eV in r²SCAN, that leaves 1.12 eV at 300 K.", "None of these shifts is settled.", "Halving that mesh moves the shifts at 0 and 300 K by 13 and 18 meV, and the slope by 0.02 meV/K.", "The conduction edge's shift was taken 0.10 Å⁻¹ from it, at the nearest point that the sums' meshes hold, which makes it less sure.", "Some phonons come out imaginary or next to zero from the interpolation, and the imaginary ones are left out.", "A second run, in a supercell of 160 atoms, didn't finish.", "In VASP's runs for the vibrations, the gap between the wave vectors of the ground state's edges is 1.41 eV before any shift."]}, "run_times": {"this_property": ["Our DFT code, r²SCAN single point, 8 runs (10 atoms): from 9 s (5×5×5 k-mesh) to 18 s (7×7×7 k-mesh) on 4 vCPUs (Intel Xeon), summing to 2.0 min.", "Our DFT code, r²SCAN DFPT permittivity and Born charges with their ground state (10 atoms, 5×5×5 k-mesh, further k-points of its own for the field's response): 19 s on 16 vCPUs (AMD EPYC).", "The learned potential PET-MAD, relaxation, and quasi-harmonic phonons in supercells (10-atom unit cell): 96 s on 4 vCPUs (AMD EPYC).", "Our DFT code, r²SCAN single point with band energies, 11 runs (10 atoms, 4×4×4 k-mesh): from 7 s (bands at 4 k-points) to 13 s (bands at 1 k-point) on 4 vCPUs (Intel Xeon), summing to 2.0 min.", "The learned potential PET-OMat, relaxation, and quasi-harmonic phonons in supercells (10-atom unit cell): 59 s on 4 vCPUs (AMD EPYC)."]}}